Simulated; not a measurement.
{"formula": "PtGeSeS2", "space_group": "C2/m", "property": "lattice thermal conductivity", "of": {"temperature_K": 600}, "method": {"name": "the phonons' Boltzmann equation with three-phonon, four-phonon and isotope scattering, and wave-like tunnelling between branches, on forces from r²SCAN+rVV10", "program": "The DFT code, phono3py 4.13 and FourPhonon 1.3, with our own scripts for the force constants", "known_error": "In our test of r²SCAN+rVV10 near 300 K on 14 crystals of layers or chains, and none of molecules, it was typically a factor of 1.4 from the measured value, and mostly too high."}, "notes": ["Se and S are ordered here on sites with like surroundings, over which a real sample may mix them at random. The conductivity is the ordered model's. Scattering by disorder is left out, so the disordered alloy's may be several times lower, above all where it mixes unlike masses.", "The conductivity is a mean over directions, for the perfect lattice as it is at 0 K, whether or not that survives to this temperature.", "The force constants were fitted to the forces in 142 randomly displaced supercells, with Born charges found by perturbation theory with r²SCAN.", "Across weak bonds the value is the least sure: in three layered crystals, other random supercells moved it by 11 to 24%, and the ratio of the best direction to the worst by up to 37%.", "The strongest bonds set the cubic forces' share, which says little of a loosely held atom.", "The carriers' medians are weighted by the heat that each mode carries, and that of the free path needn't be the product of the other two. These medians follow whichever modes still carry the heat, so more scattering can raise them.", "The carriers' speed along a direction is only its part that way, and the figures that name no direction are of the mean.", "Branches are counted from the lowest at each wavevector.", "The phonons' mesh has 1,190 wavevectors, and a listed mode's share of the heat is that of all its equivalent wavevectors together. The modes nearest Γ also stand for the longer waves that the mesh misses, so their shares, and those of the lowest frequencies, depend on the mesh. The four-phonon rates are sampled at random, so the lifetime and share of a mode that is scattered mostly that way can be far off.", "Tunnelling between branches is in the conductivity, and is left out of the shares of the heat and of the medians.", "The grains' walls are taken to scatter every phonon. The values by axis within one grain include tunnelling.", "An element's sites are numbered in the order in which the structure lists them.", "Wavevectors q are in the reciprocal axes of the conventional cell.", "The values leave out spin–orbit coupling.", "The remaining notes are on the crystal's structure and ground state.", "The gap in r²SCAN+rVV10 is typically 20 to 30% too narrow, by our tests."], "structure": {"cell": {"a": 14.471, "b": 3.525, "c": 9.417, "beta": 109.75}, "sites": [["Pt", "4i", 0.1224, 0, 0.4894], ["Ge", "4i", 0.4201, 0, 0.1913], ["Se", "4i", 0.4051, 0, 0.6986], ["S", "4i", 0.1271, 0, 0.9644], ["S", "4i", 0.3278, 0, 0.3407]], "relaxed_in": "r²SCAN+rVV10", "starting_structure": "a calculated one from the Open Quantum Materials Database"}, "values": {"conductivity_W_per_m_K": 7.3, "conductivity_by_axis_W_per_m_K": {"a": 0.92, "b": 20, "c": 0.8}, "principal_conductivities_W_per_m_K": [0.78, 0.92, 20], "isotopically_pure_conductivity_W_per_m_K": 7.4, "conductivity_in_100_nm_grains_W_per_m_K": 5.0, "conductivity_by_axis_within_one_100_nm_grain_W_per_m_K": {"a": 0.65, "b": 14, "c": 0.56}, "frequency_below_which_heat_is_carried_in_100_nm_grains_cm-1": {"50%": 64, "90%": 132}, "percent_of_heat_by_the_lowest_three_branches_in_100_nm_grains": 44, "lattice_thermal_diffusivity_mm2_per_s": 4.1, "isochoric_heat_capacity_MJ_per_m3_K": 1.78, "heat_carriers": {"median_free_path_nm": 36, "median_speed_km_per_s": 2.6, "median_lifetime_ps": 13, "percent_of_heat_capacity_that_carries_half_the_heat": 3.3}, "heat_carriers_along_the_best_direction": {"median_speed_km_per_s": 2.6, "median_lifetime_ps": 13, "percent_of_heat_capacity_that_carries_half_the_heat": 3.0}, "heat_carriers_along_the_worst_direction": {"median_speed_km_per_s": 0.92, "median_lifetime_ps": 28, "percent_of_heat_capacity_that_carries_half_the_heat": 0.23}, "frequency_below_which_heat_is_carried_cm-1": {"50%": 57, "90%": 118}, "percent_of_heat_by_frequency_cm-1": {"0 to 20": 6, "20 to 40": 25, "40 to 60": 25, "60 to 80": 18, "80 to 100": 10, "100 to 120": 6, "120 to 140": 3, "140 to 160": 3, "over 160": 3}, "percent_of_heat_by_branch": {"1": 11, "2": 21, "3": 20, "4": 7, "5": 7, "6": 9, "7 to 30": 25}, "modes_that_carry_the_most_heat": [{"branch": 3, "at": "q = (1/5, 1/17, 0)", "equivalent_wavevectors": 4, "frequency_cm-1": 29, "speed_km_per_s": 4.7, "lifetime_ps": 51, "percent_of_heat": 1.9}, {"branch": 3, "at": "q = (0, 1/17, 0)", "equivalent_wavevectors": 2, "frequency_cm-1": 28, "speed_km_per_s": 4.8, "lifetime_ps": 71, "percent_of_heat": 1.8}, {"branch": 3, "at": "q = (1/5, 1/17, −1/7)", "equivalent_wavevectors": 4, "frequency_cm-1": 29, "speed_km_per_s": 4.5, "lifetime_ps": 42, "percent_of_heat": 1.4}, {"branch": 3, "at": "q = (0, 1/17, 1/7)", "equivalent_wavevectors": 4, "frequency_cm-1": 30, "speed_km_per_s": 4.4, "lifetime_ps": 36, "percent_of_heat": 1.2}, {"branch": 3, "at": "q = (2/5, 1/17, −1/7)", "equivalent_wavevectors": 4, "frequency_cm-1": 30, "speed_km_per_s": 4.2, "lifetime_ps": 39, "percent_of_heat": 0.9}, {"branch": 3, "at": "q = (1/5, 1/17, 1/7)", "equivalent_wavevectors": 4, "frequency_cm-1": 31, "speed_km_per_s": 4.1, "lifetime_ps": 28, "percent_of_heat": 0.6}, {"branch": 3, "at": "q = (2/5, 1/17, 0)", "equivalent_wavevectors": 4, "frequency_cm-1": 30, "speed_km_per_s": 4.1, "lifetime_ps": 28, "percent_of_heat": 0.6}, {"branch": 2, "at": "q = (0, 1/17, 0)", "equivalent_wavevectors": 2, "frequency_cm-1": 11, "speed_km_per_s": 2.3, "lifetime_ps": 86, "percent_of_heat": 0.5}], "heat_capacity_weighted_anharmonic_linewidth_percent_of_frequency": 1.6, "cubic_forces_at_classical_thermal_displacements_percent_of_harmonic": 23, "four_phonon_percent_of_heat_carrying_phonons_scattering": 17, "tunnelling_percent_of_conductivity": 1}, "ground_state": {"method": "r²SCAN+rVV10", "program": "dft", "energy_above_hull_meV_per_atom": 78, "magnetic_order": "none"}, "notes_on_the_results": {"notes": ["The direction of the lowest principal value lies 3° from the normal to a and b.", "The conductivity would be 31% higher without four-phonon scattering, and 17% lower in the relaxation-time approximation.", "Our own correction for the longest sound waves, which phono3py's mesh samples poorly, gives 4% of the conductivity.", "By the fitted force constants, the lowest optical mode at Γ is 39 cm⁻¹, with 46% of its kinetic energy on Pt, 22% on Se, 17% on S and 14% on Ge; and the lowest mode of the waves that double the cell, at q = (0, 0, 1/2), is 17 cm⁻¹, with 32% of its kinetic energy on Ge, 29% on S (20% on S1), 27% on Se and 12% on Pt. Under 40 cm⁻¹ the fit can be off by tens of cm⁻¹, and can hide a weak instability. A mode can be low because its atoms are heavy, so these shares needn't show which atom is held most loosely.", "A separate calculation of its harmonic spectrum, by frozen waves, found no imaginary mode at its own wavevectors."]}, "run_times": {"this_property": ["Drawing of randomly displaced supercells: 2 s on 4 vCPUs (Intel Xeon).", "r²SCAN+rVV10 single point, 128 runs: from 7 s (30 atoms, 10 k-points) to 30 s (50 atoms, 18 k-points) on 16 vCPUs (AMD EPYC), summing to 29 min.", "r²SCAN+rVV10 single point, 18 runs (30 atoms, 2×2×2 k-mesh): 18 to 29 s each on 4 vCPUs (AMD EPYC), summing to 6.8 min.", "r²SCAN DFPT permittivity and Born charges with their ground state (10 atoms, 108 k-points, further k-points of its own for the field's response): 38 s on 16 vCPUs (AMD EPYC).", "phono3py and FourPhonon, phonon Boltzmann transport with three-phonon scattering and randomly sampled four-phonon processes, after a fit of force constants to given forces (10 atoms, 1,190 three-phonon q-points): 8.7 min on 16 vCPUs (AMD EPYC).", "Together these used 11 vCPU-hours."]}}